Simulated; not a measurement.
{"formula": "LaN", "space_group": "P6_3mc", "property": "large polarons", "method": {"name": "r²SCAN, by Fröhlich's model and Feynman's solution of it, from the band masses, the Born charges and the vibrations at Γ", "program": "dft", "known_error": "In our tests on six simple semiconductors and halides, the electrons' coupling lay within 20% of the value that follows from measurements in five (listed by Devreese, arXiv:cond-mat/0004497) and was half of it in CuCl (whose measured phonon we took from memory), and holes, edges of d or f bands and compounds of Pb, Bi or Po weren't tested."}, "notes": ["Masses are in electron masses, at the polar phonons' energy from each band edge, and α is the Fröhlich coupling. The model leaves out short-range forces, which can trap a carrier whatever its α.", "The remaining notes are on the crystal's structure and ground state.", "The gap in r²SCAN is typically 20 to 30% too narrow, by our tests."], "caution": "Some of these results are doubtful; see the notes after them.", "structure": {"cell": {"a": 4.157, "c": 5.857}, "sites": [["La", "2b", "1/3", "2/3", 0], ["N", "2b", "1/3", "2/3", 0.4207]], "relaxed_in": "r²SCAN", "starting_structure": "a calculated one from the Alexandria database"}, "values": {"electron_frohlich_coupling": 0.914, "electron_polaron_binding_meV": 60, "electron_polaron_mass_m_e": 0.52, "hole_frohlich_coupling": 1.75, "hole_polaron_binding_meV": 116, "hole_polaron_mass_m_e": 2.2, "mean_longitudinal_polar_phonon_meV": 65}, "ground_state": {"method": "r²SCAN", "program": "dft", "energy_above_hull_meV_per_atom": 26, "magnetic_order": "none"}, "notes_on_the_results": {"notes": ["ε∞ is 6.55 and ε₀ is 17.4, and 1/ε∞ − 1/ε₀, as a mean over directions, is 0.0950. The longitudinal polar modes that screen most lie at about 65 meV.", "Electrons, at Γ: the conductivity mass is 0.44, and α uses ⟨√m⟩² = 0.44. Summed over the polar modes, α is 0.91, and with a mean phonon of 65 meV the length √(ħ/2mω) is 11.6 Å. The polaron is bound by 59.8 meV, and its mass is 0.52.", "Holes, at K: the conductivity mass is 1.6, and α uses ⟨√m⟩² = 1.6. Summed over the polar modes, α is 1.75, and with a mean phonon of 65 meV the length √(ħ/2mω) is 6.0 Å. The polaron is bound by 116 meV, and its mass is 2.2.", "With so narrow a calculated gap, ε∞ and a light band's mass can be far off, and the polarons' values with them.", "The remaining notes are on the crystal's structure and ground state.", "The crystal lies 26 meV per atom above another structure of this formula, one from our own calculations in space group I4mm.", "Another structure of this formula, a measured one (COD 1537959) in space group Fm-3m, lies 15 meV per atom below the crystal."]}, "run_times": {"this_property": ["r²SCAN DFPT Γ-point phonons, permittivity and Born charges with their ground state (4 atoms, 245 k-points, further k-points of its own for the field's response): 39 s on 4 vCPUs (Intel Xeon).", "r²SCAN single point with band energies, 2 runs (4 atoms, 144 k-points): 8 s (bands at 42 k-points) and 8 s (bands at 56 k-points) on 4 vCPUs (Intel Xeon).", "Together these used 3.7 vCPU-minutes."]}}